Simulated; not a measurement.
{"series": "recombinative desorption, as the site's atoms change (reaction: I* + H* → HI(g); crystal: Si; face: (001)-2×1; cover of the other sites: none; site: facing atoms of two dimer rows)", "what_changes": "the site's atoms", "about": "These values are gathered from the members' own records, and the series may have further members that aren't given here. A pair of members is compared in the methods that have both. The methods disagree on it if two put it in opposite orders, each by more than any stated margin, and it's otherwise too close to tell if one is within that margin. Signs are counted likewise. A percentage is null where the mean size is within the margin. Agreement between methods doesn't show that they're right.", "quantities": [{"quantity": "the largest rise on the whole way from the reactants to the products, any desorption included, in eV", "methods_and_checks": ["Plane-wave PAW DFT on slabs in the DFT code, with no zero-point terms. A learned potential proposed the structures, r²SCAN+rVV10 converged them, and any other method is a single point on those. This sort of step missed our check against measurements. Against 6 measured barriers to the desorption of H₂ from Si, Ge and diamond, and of HCl and HBr from Ge, with zero-point terms added and the lowest of our mechanisms for each, r²SCAN+rVV10 was off by 0.33 eV on average (15% of their mean size), and too high in 4. On the same structures the error was 0.34 eV (15%) in HSE06-D3(BJ), 0.43 eV (19%) in rev-vdW-DF2, 0.49 eV (21%) in RPBE. Of 8 differences over 0.3 eV between those cases, r²SCAN+rVV10 had the right sign in 8, and was off by 0.63 eV (39%) on average. Most of the references rest on desorption peaks with an assumed prefactor, and are uncertain by about 15%. The largest misses, on diamond, are each for one mechanism. RPBE has no dispersion term, so can put a state that dispersion binds, as it does a large adsorbed molecule, far too high. The methods' agreement is therefore also counted without it."], "members": [{"member": "at facing atoms of two dimer rows (Ge–I and Ge–H)", "note": "No saddle was found. Its own record lists a doubt.", "r²SCAN+rVV10": 2.14, "HSE06-D3(BJ)": 2.14, "rev-vdW-DF2": 1.61, "RPBE": 1.2}, {"member": "at facing atoms of two dimer rows (Si–I and Ge–H)", "note": "No saddle was found. Its own record lists a doubt.", "r²SCAN+rVV10": 2.4, "HSE06-D3(BJ)": 2.4, "rev-vdW-DF2": 1.88, "RPBE": 1.47}, {"member": "at facing atoms of two dimer rows (Si–I and Si–H)", "note": "No saddle was found. Its own record lists a doubt.", "r²SCAN+rVV10": 2.86, "HSE06-D3(BJ)": 2.84, "rev-vdW-DF2": 2.38, "RPBE": 1.98}], "agreement": {"margin": 0.03, "all methods but RPBE": {"on_each_member's_sign": {"agree": 3, "disagree": 0}, "on_each_pair's_order": {"agree": 3, "disagree": 0}}, "all methods": {"on_each_member's_sign": {"agree": 3, "disagree": 0}, "on_each_pair's_order": {"agree": 3, "disagree": 0}}, "HSE06-D3(BJ) against r²SCAN+rVV10": {"on_each_member's_sign": {"agree": 3, "disagree": 0}, "on_each_pair's_order": {"agree": 3, "disagree": 0}, "mean_difference": -0.00667, "mean_absolute_difference_as_percent_of_the_mean_size": 0.3, "mean_absolute_difference_in_changes_between_members_as_percent_of_their_mean_size": 2.8}, "rev-vdW-DF2 against r²SCAN+rVV10": {"on_each_member's_sign": {"agree": 3, "disagree": 0}, "on_each_pair's_order": {"agree": 3, "disagree": 0}, "mean_difference": -0.51, "mean_absolute_difference_as_percent_of_the_mean_size": 20.7, "mean_absolute_difference_in_changes_between_members_as_percent_of_their_mean_size": 6.9}, "RPBE against r²SCAN+rVV10": {"on_each_member's_sign": {"agree": 3, "disagree": 0}, "on_each_pair's_order": {"agree": 3, "disagree": 0}, "mean_difference": -0.917, "mean_absolute_difference_as_percent_of_the_mean_size": 37.2, "mean_absolute_difference_in_changes_between_members_as_percent_of_their_mean_size": 8.3}}}, {"quantity": "the reaction energy, in eV", "methods_and_checks": ["Plane-wave PAW DFT on slabs in the DFT code, with no zero-point terms. A learned potential proposed the structures, r²SCAN+rVV10 converged them, and any other method is a single point on those. This sort of step missed our check against measurements. Against 6 measured barriers to the desorption of H₂ from Si, Ge and diamond, and of HCl and HBr from Ge, with zero-point terms added and the lowest of our mechanisms for each, r²SCAN+rVV10 was off by 0.33 eV on average (15% of their mean size), and too high in 4. On the same structures the error was 0.34 eV (15%) in HSE06-D3(BJ), 0.43 eV (19%) in rev-vdW-DF2, 0.49 eV (21%) in RPBE. Of 8 differences over 0.3 eV between those cases, r²SCAN+rVV10 had the right sign in 8, and was off by 0.63 eV (39%) on average. Most of the references rest on desorption peaks with an assumed prefactor, and are uncertain by about 15%. The largest misses, on diamond, are each for one mechanism. RPBE has no dispersion term, so can put a state that dispersion binds, as it does a large adsorbed molecule, far too high. The methods' agreement is therefore also counted without it."], "members": [{"member": "at facing atoms of two dimer rows (Ge–I and Ge–H)", "note": "Its own record lists a doubt.", "r²SCAN+rVV10": 2.14, "HSE06-D3(BJ)": 2.14, "rev-vdW-DF2": 1.61, "RPBE": 1.2}, {"member": "at facing atoms of two dimer rows (Si–I and Ge–H)", "note": "Its own record lists a doubt.", "r²SCAN+rVV10": 2.4, "HSE06-D3(BJ)": 2.4, "rev-vdW-DF2": 1.88, "RPBE": 1.47}, {"member": "at facing atoms of two dimer rows (Si–I and Si–H)", "note": "Its own record lists a doubt.", "r²SCAN+rVV10": 2.86, "HSE06-D3(BJ)": 2.84, "rev-vdW-DF2": 2.38, "RPBE": 1.98}], "agreement": {"margin": 0.03, "all methods but RPBE": {"on_each_member's_sign": {"agree": 3, "disagree": 0}, "on_each_pair's_order": {"agree": 3, "disagree": 0}}, "all methods": {"on_each_member's_sign": {"agree": 3, "disagree": 0}, "on_each_pair's_order": {"agree": 3, "disagree": 0}}, "HSE06-D3(BJ) against r²SCAN+rVV10": {"on_each_member's_sign": {"agree": 3, "disagree": 0}, "on_each_pair's_order": {"agree": 3, "disagree": 0}, "mean_difference": -0.00667, "mean_absolute_difference_as_percent_of_the_mean_size": 0.3, "mean_absolute_difference_in_changes_between_members_as_percent_of_their_mean_size": 2.8}, "rev-vdW-DF2 against r²SCAN+rVV10": {"on_each_member's_sign": {"agree": 3, "disagree": 0}, "on_each_pair's_order": {"agree": 3, "disagree": 0}, "mean_difference": -0.51, "mean_absolute_difference_as_percent_of_the_mean_size": 20.7, "mean_absolute_difference_in_changes_between_members_as_percent_of_their_mean_size": 6.9}, "RPBE against r²SCAN+rVV10": {"on_each_member's_sign": {"agree": 3, "disagree": 0}, "on_each_pair's_order": {"agree": 3, "disagree": 0}, "mean_difference": -0.917, "mean_absolute_difference_as_percent_of_the_mean_size": 37.2, "mean_absolute_difference_in_changes_between_members_as_percent_of_their_mean_size": 8.3}}}]}